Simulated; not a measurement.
{"series": "A free film of monoclinic (P2₁/c) Hf0.5Zr0.5O2 with (001) faces, with its lattice free, bare", "what_changes": "the thickness", "about": "These values are gathered from the members' own records, and the series may have further members that aren't given here. A pair of members is compared in the methods that have both. The methods disagree on it if two put it in opposite orders, each by more than any stated margin, and it's otherwise too close to tell if one is within that margin. Signs are counted likewise. A percentage is null where the mean size is within the margin. Agreement between methods doesn't show that they're right.", "quantities": [{"quantity": "the film's energy over the compound's usual crystal, in meV per cation", "methods_and_checks": ["Single points, in VASP unless another code is named, on r²SCAN+rVV10 structures that the learned potential PET-MAD searched, at 0 K with static nuclei. One-shot HSE06 is HSE06's energy and levels on r²SCAN+rVV10's orbitals, without self-consistency. r²SCAN+rVV10's bare surface energies, as means over Wulff shapes, against 17 measured on oxides, nearly all by calorimetry on powders: 28% off on average (our mark is 25%), and 7 are too large in size; the changes between them are 79% off (mark 50%), and 37 of 49 go the right way. This missed our marks. The measurements disagree too: monoclinic ZrO2 has 3.45 J/m² by its heat of solution (Radha et al., 2009), and 1.93 by that of adsorbing water (Drazin and Castro, 2015). r²SCAN+rVV10's shifts of the outer atoms, against 18 from diffraction on TiO2, Al2O3, MgO and ZnO: 64% off on average (our mark is 40%), and 12 are too large in size; 16 of 18 have the right sign. This missed our marks. A search with twice the effort, from another seed, found a lower form, by over 0.02 J/m², in 0 of 40 bare films that keep their phase. The largest gain was 0.00 J/m², or 0% of their mean surface energy. The records give the forms so found, but a film with no such start may have missed as much."], "members": [{"member": "2 layers", "note": "It has left its phase, as it was cut.", "r²SCAN+rVV10": 883.1, "r²SCAN": 708.1, "PBEsol": 662.1, "LDA": 850.9, "one-shot HSE06": 586.7, "HSE06": 587.8}, {"member": "4 layers", "note": "It has left its phase, as it was cut.", "r²SCAN+rVV10": 543.0, "r²SCAN": 448.5, "PBEsol": 420.9, "LDA": 519.5, "one-shot HSE06": 387.5, "HSE06": 387.5}, {"member": "6 layers", "note": "It has left its phase, as it was cut.", "r²SCAN+rVV10": 397.3, "r²SCAN": 333.0, "PBEsol": 311.4, "LDA": 379.1, "one-shot HSE06": 291.0, "HSE06": 290.6}, {"member": "8 layers", "r²SCAN+rVV10": 369.7, "r²SCAN": 318.9, "PBEsol": 307.9, "LDA": 359.9, "one-shot HSE06": 286.9, "HSE06": 286.5}], "agreement": {"margin": 8.0, "all methods": {"on_each_member's_sign": {"agree": 4, "disagree": 0}, "on_each_pair's_order": {"agree": 5, "disagree": 0, "too_close_to_tell": 1}}, "r²SCAN against r²SCAN+rVV10": {"on_each_member's_sign": {"agree": 4, "disagree": 0}, "on_each_pair's_order": {"agree": 6, "disagree": 0}, "mean_difference": -96.2, "mean_absolute_difference_as_percent_of_the_mean_size": 17.5, "mean_absolute_difference_in_changes_between_members_as_percent_of_their_mean_size": 23.9}, "PBEsol against r²SCAN+rVV10": {"on_each_member's_sign": {"agree": 4, "disagree": 0}, "on_each_pair's_order": {"agree": 5, "disagree": 0, "too_close_to_tell": 1}, "mean_difference": -123.0, "mean_absolute_difference_as_percent_of_the_mean_size": 22.4, "mean_absolute_difference_in_changes_between_members_as_percent_of_their_mean_size": 30.5}, "LDA against r²SCAN+rVV10": {"on_each_member's_sign": {"agree": 4, "disagree": 0}, "on_each_pair's_order": {"agree": 6, "disagree": 0}, "mean_difference": -20.9, "mean_absolute_difference_as_percent_of_the_mean_size": 3.8, "mean_absolute_difference_in_changes_between_members_as_percent_of_their_mean_size": 4.3}, "one-shot HSE06 against r²SCAN+rVV10": {"on_each_member's_sign": {"agree": 4, "disagree": 0}, "on_each_pair's_order": {"agree": 5, "disagree": 0, "too_close_to_tell": 1}, "mean_difference": -160.0, "mean_absolute_difference_as_percent_of_the_mean_size": 29.2, "mean_absolute_difference_in_changes_between_members_as_percent_of_their_mean_size": 40.9}, "HSE06 against r²SCAN+rVV10": {"on_each_member's_sign": {"agree": 4, "disagree": 0}, "on_each_pair's_order": {"agree": 5, "disagree": 0, "too_close_to_tell": 1}, "mean_difference": -160.0, "mean_absolute_difference_as_percent_of_the_mean_size": 29.2, "mean_absolute_difference_in_changes_between_members_as_percent_of_their_mean_size": 40.6}}}, {"quantity": "the film's gap, in eV", "methods_and_checks": ["Single points, in VASP unless another code is named, on r²SCAN+rVV10 structures that the learned potential PET-MAD searched, at 0 K with static nuclei. One-shot HSE06 is HSE06's energy and levels on r²SCAN+rVV10's orbitals, without self-consistency. The crystals' ionisation energies in HSE06, one-shot or self-consistent, against 9 from photoemission on oxides and GaN: 7% off on average (our mark is 10%), and 3 are too large in size; the changes between them are 71% off (mark 50%), and 24 of 27 go the right way. This missed our marks. A search with twice the effort, from another seed, found a lower form, by over 0.02 J/m², in 0 of 40 bare films that keep their phase. The largest gain was 0.00 J/m², or 0% of their mean surface energy. The records give the forms so found, but a film with no such start may have missed as much. One-shot gaps are wider than self-consistent ones by 10% in TiO2, 32% in CeO2, and within 5% of them in our other compounds that had both."], "members": [{"member": "2 layers", "note": "It has left its phase, as it was cut.", "r²SCAN+rVV10": 5.31, "one-shot HSE06": 6.58, "HSE06": 6.47}, {"member": "4 layers", "note": "It has left its phase, as it was cut.", "r²SCAN+rVV10": 4.92, "one-shot HSE06": 6.2, "HSE06": 6.08}, {"member": "6 layers", "note": "It has left its phase, as it was cut.", "r²SCAN+rVV10": 4.82, "one-shot HSE06": 6.09, "HSE06": 5.97}, {"member": "8 layers", "r²SCAN+rVV10": 4.06, "one-shot HSE06": 5.29, "HSE06": 5.18}], "agreement": {"margin": 0.05, "all methods": {"on_each_member's_sign": {"agree": 4, "disagree": 0}, "on_each_pair's_order": {"agree": 6, "disagree": 0}}, "one-shot HSE06 against r²SCAN+rVV10": {"on_each_member's_sign": {"agree": 4, "disagree": 0}, "on_each_pair's_order": {"agree": 6, "disagree": 0}, "mean_difference": 1.26, "mean_absolute_difference_as_percent_of_the_mean_size": 26.4, "mean_absolute_difference_in_changes_between_members_as_percent_of_their_mean_size": 3.9}, "HSE06 against r²SCAN+rVV10": {"on_each_member's_sign": {"agree": 4, "disagree": 0}, "on_each_pair's_order": {"agree": 6, "disagree": 0}, "mean_difference": 1.15, "mean_absolute_difference_as_percent_of_the_mean_size": 24.0, "mean_absolute_difference_in_changes_between_members_as_percent_of_their_mean_size": 3.4}}}, {"quantity": "the mean strain of the free lattice, in per cent", "methods_and_checks": ["Single points, in VASP unless another code is named, on r²SCAN+rVV10 structures that the learned potential PET-MAD searched, at 0 K with static nuclei. One-shot HSE06 is HSE06's energy and levels on r²SCAN+rVV10's orbitals, without self-consistency. It hasn't been checked against measurements. A search with twice the effort, from another seed, found a lower form, by over 0.02 J/m², in 0 of 40 bare films that keep their phase. The largest gain was 0.00 J/m², or 0% of their mean surface energy. The records give the forms so found, but a film with no such start may have missed as much."], "members": [{"member": "2 layers", "note": "It has left its phase, as it was cut.", "r²SCAN+rVV10": -1.37}, {"member": "4 layers", "note": "It has left its phase, as it was cut.", "r²SCAN+rVV10": -0.94}, {"member": "6 layers", "note": "It has left its phase, as it was cut.", "r²SCAN+rVV10": -0.68}, {"member": "8 layers", "r²SCAN+rVV10": -0.95}]}]}